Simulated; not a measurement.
{"material": "amorphous La₀.₇B₀.₃O₁.₂₉N₀.₁₄ on GaN", "family": "amorphous insulators on GaN and silicon carbide", "design": {"channel": "GaN", "host": "La", "guest": "B", "share": 0.3, "nitrogen": 0.1}, "what": "one cell of amorphous La₀.₇B₀.₃O₁.₂₉N₀.₁₄", "formula": "La28B12N6O51", "method": "Quenched from the melt with the learned potential PET-MAD, which also gave the vibrations, and relaxed with its cell in r²SCAN (our DFT code). The gap with vibrations is from one snapshot, so its difference from the gap at rest is noisy. A gap is at Γ. It passes over one filled level for every 20 anions, and up to as many empty ones that are spread over fewer than ten atoms. The optical permittivity is from r²SCAN in VASP.", "check_against_measurements": {"summary": "Barriers for holes were compared with 18 photoemission values from three groups, mostly of simple oxides on GaN. A change of insulator within one group's values was 0.63 eV off, against 1.03 eV for predicting no change, but among the metal oxides alone it was hardly better than predicting no change. Barriers for electrons failed the same check (1.6 eV off, no better than no change), and oxynitrides, the interface's own dipole and the other properties are unchecked.", "properties": {"barrier for holes": {"bar": "missed, with an error in a change of 0.63 eV, where 0.5 was allowed and predicting no change gives 1.03", "least_change_taken_as_resolved": "0.65 eV"}}, "failed": {"barrier for electrons": "an error in a change of 1.63 eV, against a bar of 0.50 and 1.60 for predicting no change"}}, "known_limit": "Against 12 measured cases on GaN and SiC, ten of this method's conduction edges were within about 0.8 eV, as often high as low. MgO's was about 3 eV too low, and that of an oxide of Al and Ti 1.5 eV too high. So a change in the barrier for electrons between insulators was no better than predicting none.", "caveats": ["By our own rule, a cell is partly crystallised if its cations' strongest Bragg peak is over half a perfect crystal's. Glassy ones have 0.15 to 0.4 of it, and some lie between.", "The hybrid's gaps of these glasses can miss those of real films by about 2 eV either way. Silica's is 9.9 eV against a measured 8.9 (Afanas'ev and Stesmans, 2000), and MgO's barriers on GaN are 2.3 eV for holes and 0.1 for electrons, against a measured 1.2 and 2.8 (Supardan and colleagues, 2019)."], "quench_ps": 14.7, "partly_crystallised": false, "density_g_cm3": 5.48, "optical_permittivity_zz": 3.924, "gap_ev": {"r2scan": 2.942, "hse06": 3.843, "dielectric_dependent_pbe0": 4.618, "dielectric_dependent_pbe0_with_vibrations": 4.772}, "cations": {"B": {"anions_around": 2.917, "median_bond_angstrom": 1.394}, "La": {"anions_around": 6.929, "median_bond_angstrom": 2.503}}, "largest_force_left_ev_angstrom": 0.063, "structure_from_learned_potential": {"lattice_angstrom": [[11.405, 0.0, 0.0], [0.0, 11.405, 0.0], [0.0, 0.0, 11.405]], "sites_fractional": [["B", 0.9505, 0.1133, 0.2128], ["O", 0.0348, 0.7207, 0.6953], ["N", 0.3879, 0.8389, 0.9448], ["La", 0.4835, 0.0971, 0.6492], ["B", 0.0455, 0.3844, 0.6752], ["La", 0.7765, 0.1071, 0.4791], ["La", 0.3233, 0.4036, 0.5882], ["La", 0.9906, 0.8825, 0.4066], ["O", 0.5752, 0.7411, 0.9151], ["O", 0.0363, 0.1955, 0.1811], ["O", 0.5815, 0.1162, 0.8306], ["La", 0.6757, 0.7941, 0.4681], ["O", 0.0617, 0.7006, 0.3097], ["La", 0.7713, 0.9193, 0.1597], ["O", 0.1079, 0.1128, 0.8087], ["La", 0.1554, 0.5875, 0.8037], ["La", 0.4169, 0.8644, 0.2249], ["O", 0.2442, 0.8166, 0.1075], ["B", 0.2712, 0.8503, 0.9948], ["La", 0.1639, 0.0412, 0.1076], ["O", 0.8454, 0.1514, 0.2528], ["O", 0.1644, 0.4786, 0.9827], ["La", 0.5121, 0.6035, 0.7545], ["O", 0.4473, 0.3925, 0.4198], ["La", 0.6415, 0.3223, 0.8162], ["B", 0.1556, 0.6848, 0.3894], ["O", 0.9935, 0.1003, 0.4495], ["O", 0.7512, 0.2411, 0.6458], ["La", 0.1751, 0.6057, 0.1509], ["B", 0.4814, 0.7611, 0.9892], ["B", 0.3799, 0.8361, 0.8102], ["O", 0.8028, 0.4523, 0.1411], ["La", 0.1492, 0.1075, 0.5832], ["O", 0.6848, 0.4907, 0.7019], ["B", 0.7803, 0.147, 0.9895], ["B", 0.465, 0.4089, 0.1573], ["O", 0.022, 0.2833, 0.6119], ["La", 0.4895, 0.0843, 0.0139], ["O", 0.3576, 0.462, 0.1526], ["N", 0.3438, 0.0286, 0.4662], ["La", 0.0241, 0.3045, 0.3749], ["O", 0.662, 0.5762, 0.4243], ["O", 0.6828, 0.1561, 0.06], ["O", 0.976, 0.995, 0.1977], ["O", 0.2859, 0.1942, 0.7362], ["La", 0.8609, 0.5828, 0.3153], ["La", 0.9065, 0.1858, 0.7641], ["O", 0.1193, 0.4667, 0.629], ["O", 0.8256, 0.2549, 0.9476], ["N", 0.4365, 0.9093, 0.7305], ["O", 0.1932, 0.9429, 0.3193], ["O", 0.4786, 0.7873, 0.3991], ["La", 0.0226, 0.8979, 0.8118], ["O", 0.3152, 0.7364, 0.7729], ["La", 0.4672, 0.5805, 0.3513], ["B", 0.2202, 0.1557, 0.8308], ["O", 0.4744, 0.2891, 0.1309], ["N", 0.764, 0.7206, 0.1965], ["O", 0.1908, 0.918, 0.9378], ["O", 0.5022, 0.3128, 0.6602], ["N", 0.1462, 0.7121, 0.5085], ["O", 0.5698, 0.9473, 0.1298], ["O", 0.4199, 0.5957, 0.5682], ["O", 0.8284, 0.3684, 0.3946], ["O", 0.8703, 0.9958, 0.7093], ["La", 0.8385, 0.6267, 0.6768], ["O", 0.8519, 0.7688, 0.8608], ["B", 0.9162, 0.6847, 0.9235], ["B", 0.2663, 0.9881, 0.3917], ["O", 0.5314, 0.4589, 0.9175], ["La", 0.6488, 0.3884, 0.5162], ["N", 0.114, 0.9016, 0.6079], ["La", 0.3416, 0.796, 0.5632], ["O", 0.2623, 0.6501, 0.3385], ["O", 0.606, 0.2053, 0.3899], ["O", 0.3507, 0.0665, 0.1777], ["La", 0.9634, 0.4062, 0.0303], ["O", 0.6741, 0.7391, 0.672], ["O", 0.5634, 0.4673, 0.193], ["La", 0.6995, 0.2963, 0.2189], ["O", 0.0309, 0.7064, 0.9531], ["O", 0.0396, 0.4665, 0.2181], ["O", 0.4771, 0.7082, 0.097], ["La", 0.6869, 0.9121, 0.7787], ["O", 0.8662, 0.5756, 0.9363], ["O", 0.3264, 0.4829, 0.7822], ["B", 0.0948, 0.7776, 0.6014], ["O", 0.225, 0.2615, 0.4418], ["O", 0.7913, 0.9332, 0.3697], ["La", 0.338, 0.3771, 0.9486], ["O", 0.6445, 0.9835, 0.584], ["O", 0.2641, 0.1678, 0.944], ["La", 0.3986, 0.2144, 0.3345], ["O", 0.9959, 0.4018, 0.7847], ["O", 0.83, 0.0438, 0.9574], ["La", 0.6759, 0.602, 0.0585], ["O", 0.8673, 0.7169, 0.4929]]}, "structure_after_r2scan": {"lattice_angstrom": [[11.534, -0.217, -0.015], [-0.217, 11.522, 0.115], [-0.015, 0.115, 11.223]], "sites_fractional": [["B", 0.9545, 0.1113, 0.204], ["O", 0.0329, 0.7227, 0.708], ["N", 0.3888, 0.839, 0.9444], ["La", 0.4886, 0.0905, 0.6395], ["B", 0.0467, 0.3951, 0.6671], ["La", 0.7751, 0.1032, 0.4704], ["La", 0.3259, 0.3936, 0.593], ["La", 0.9884, 0.8765, 0.4061], ["O", 0.5722, 0.7456, 0.9179], ["O", 0.0495, 0.1874, 0.1828], ["O", 0.5743, 0.1073, 0.8257], ["La", 0.6815, 0.7882, 0.4739], ["O", 0.0631, 0.6947, 0.3139], ["La", 0.7769, 0.9092, 0.1467], ["O", 0.1052, 0.1129, 0.8106], ["La", 0.1653, 0.5888, 0.7991], ["La", 0.423, 0.8704, 0.2269], ["O", 0.2482, 0.8162, 0.1113], ["B", 0.2736, 0.8483, 0.9952], ["La", 0.1666, 0.035, 0.1057], ["O", 0.8497, 0.1531, 0.234], ["O", 0.1714, 0.4763, 0.9805], ["La", 0.5195, 0.6001, 0.7545], ["O", 0.4481, 0.3894, 0.4234], ["La", 0.6378, 0.3171, 0.8195], ["B", 0.154, 0.6847, 0.3973], ["O", 0.9863, 0.1031, 0.4489], ["O", 0.7463, 0.2345, 0.645], ["La", 0.1769, 0.6028, 0.1562], ["B", 0.4796, 0.7644, 0.9926], ["B", 0.3862, 0.8321, 0.8077], ["O", 0.7995, 0.4587, 0.1309], ["La", 0.145, 0.1086, 0.5752], ["O", 0.6842, 0.4832, 0.7004], ["B", 0.7755, 0.1641, 0.984], ["B", 0.465, 0.4084, 0.163], ["O", 0.0251, 0.2917, 0.6095], ["La", 0.4899, 0.0907, 0.013], ["O", 0.3614, 0.4632, 0.1602], ["N", 0.3434, 0.0234, 0.4658], ["La", 0.0242, 0.3046, 0.362], ["O", 0.6615, 0.5717, 0.428], ["O", 0.6725, 0.193, 0.0368], ["O", 0.9732, 0.9934, 0.1896], ["O", 0.2811, 0.1952, 0.7283], ["La", 0.8595, 0.5816, 0.3134], ["La", 0.9054, 0.1898, 0.7574], ["O", 0.1319, 0.4706, 0.6259], ["O", 0.8403, 0.2628, 0.9411], ["N", 0.4456, 0.9003, 0.7221], ["O", 0.1868, 0.9434, 0.3205], ["O", 0.4864, 0.7862, 0.3991], ["La", 0.0201, 0.9056, 0.8111], ["O", 0.3211, 0.7313, 0.7729], ["La", 0.4682, 0.5798, 0.3536], ["B", 0.2188, 0.1566, 0.8272], ["O", 0.4669, 0.2909, 0.1339], ["N", 0.763, 0.7153, 0.1982], ["O", 0.191, 0.9082, 0.9347], ["O", 0.5021, 0.3062, 0.6632], ["N", 0.1417, 0.7161, 0.5167], ["O", 0.5774, 0.9565, 0.1269], ["O", 0.424, 0.594, 0.5694], ["O", 0.8268, 0.3629, 0.3874], ["O", 0.8701, 0.9985, 0.7154], ["La", 0.8426, 0.6125, 0.6794], ["O", 0.8742, 0.7995, 0.9336], ["B", 0.9115, 0.6879, 0.9478], ["B", 0.263, 0.9848, 0.3926], ["O", 0.5345, 0.4576, 0.9186], ["La", 0.6466, 0.3816, 0.5143], ["N", 0.101, 0.9046, 0.6058], ["La", 0.3438, 0.7892, 0.5583], ["O", 0.2613, 0.6518, 0.3513], ["O", 0.6007, 0.2009, 0.3897], ["O", 0.3519, 0.0627, 0.1766], ["La", 0.9568, 0.437, 0.0104], ["O", 0.6915, 0.7358, 0.6856], ["O", 0.5657, 0.4636, 0.1988], ["La", 0.7035, 0.299, 0.2167], ["O", 0.0215, 0.6577, 0.9851], ["O", 0.036, 0.4649, 0.2147], ["O", 0.4745, 0.7119, 0.1034], ["La", 0.683, 0.9152, 0.7838], ["O", 0.8384, 0.5949, 0.9116], ["O", 0.3303, 0.481, 0.7834], ["B", 0.0904, 0.7804, 0.6076], ["O", 0.2234, 0.2585, 0.4367], ["O", 0.7935, 0.9293, 0.3684], ["La", 0.3364, 0.3762, 0.954], ["O", 0.6486, 0.9786, 0.5833], ["O", 0.2665, 0.1666, 0.9408], ["La", 0.3963, 0.2134, 0.3339], ["O", 0.9842, 0.4234, 0.7682], ["O", 0.8065, 0.0556, 0.9591], ["La", 0.667, 0.6018, 0.0583], ["O", 0.8696, 0.7122, 0.4923]]}, "run_times": ["r²SCAN and HSE06 on the channel's crystal in our DFT code (4 atoms): 11 s on 16 vCPUs (Intel Xeon).", "melt, quench and vibrations of the glass with PET-MAD, 6 runs (97 atoms): 753 to 2,177 s each on 4 vCPUs (AMD EPYC, Intel Xeon).", "r²SCAN relaxation of the glass in our DFT code, 6 runs (97 atoms): 154 to 591 s each on 16 vCPUs (AMD EPYC, Intel Xeon).", "levels of the glass in our DFT code, once with HSE06 and twice with dielectric-dependent PBE0, 6 runs (97 atoms): 219 to 763 s each on 16 vCPUs (AMD EPYC, Intel Xeon).", "melt and quench of the insulator on the channel with PET-MAD, 10 runs (281 atoms): 943 to 2,924 s each on 16 vCPUs (AMD EPYC).", "r²SCAN relaxation of the stack in our DFT code, 10 runs (371 atoms): 449 to 1,200 s each on 16 vCPUs (AMD EPYC, Intel Xeon)."]}